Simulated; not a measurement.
{"formula": "BaSrCr2O8", "space_group": "R-3", "property": "band gap under pressure", "method": {"name": "r²SCAN, from cells of slightly less and more volume with the shape and atoms relaxed, at 0 K", "program": "dft", "known_error": "In our tests of r²SCAN on nine mostly stiff crystals without moments, the gap's dE/d ln V was on average 1.0 eV from the measured one and its dE/dP 7 meV per GPa, though a soft crystal's error per GPa can be many times that."}, "notes": ["The remaining notes are on the crystal's structure and ground state.", "In a chromate or an alkali metal's vanadate, the gap in r²SCAN can be too wide, as four were by 15 to 23% in our tests."], "caution": "Some of these results are doubtful; see the notes after them.", "values": {"gap_slope_with_pressure_meV_per_GPa": -4.6, "gap_slope_with_log_volume_eV": 0.21, "least_direct_gap_slope_with_log_volume_eV": null, "hydrostatic_bulk_modulus_GPa": 46.2}, "structure": {"cell": {"a": 5.318, "c": 22.486}, "sites": [["Ba", "3a", 0, 0, 0], ["Sr", "3b", 0, 0, 0.5], ["Cr", "6c", 0, 0, 0.2553], ["O", "6c", 0, 0, 0.3279], ["O", "18f", 0.021, 0.3977, 0.4342]], "relaxed_in": "r²SCAN", "starting_structure": "a calculated one from the Alexandria database"}, "ground_state": {"method": "r²SCAN", "program": "dft", "energy_above_hull_meV_per_atom": 47, "band_gap_eV": 3.41, "magnetic_order": "none"}, "notes_on_the_results": {"notes": ["With 2% less and more volume (steps of 0.02 in ln V), and the shape and atoms relaxed, the pressure changes by +0.97 and −0.88 GPa, which is a bulk modulus of 46.2 GPa. Each 1% of volume changes a by 0.19% and c by 0.63%.", "The r²SCAN gap changes by −5 meV when squeezed and by +3 meV when stretched, so dE/d ln V is 0.21 eV and dE/dP is −4.6 meV per GPa.", "The least direct gap changes by −9 meV when squeezed and by 0 meV when stretched. Those make no single slope. The squeezed side alone gives a dE/d ln V of 0.47 eV and the stretched side 0.00, and neither counts as a result.", "A slope of under 1 eV in the volume is within the method's error, so even its sign is unsure."]}, "run_times": {"this_property": ["r²SCAN relaxation in a fixed cell, 7 runs (12 atoms, 196 k-points): from 8 s (5 steps) to 11 s (6 steps) on 16 vCPUs (AMD EPYC), summing to 67 s.", "r²SCAN single point with band energies, 3 runs (12 atoms, 49 k-points, bands at 33 k-points): 10 to 12 s each on 4 vCPUs (AMD EPYC), summing to 33 s.", "Together these used 20 vCPU-minutes."]}}